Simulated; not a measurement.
{"formula": "BaLaMn2Se5", "space_group": "P4/mmm", "property": "orbital make-up of the electronic states", "method": {"name": "r²SCAN+rVV10, with Löwdin's projections of the states", "program": "our DFT code", "known_error": "In our tests on 61 crystals, our DFT code and VASP agreed within 0.05 eV on a centre and 1 point on a share nine times in ten, but another choice of orbitals often changes a share by 10 to 60% of itself, and typically moves a centre by 0.1 eV, or by 0.3 for an early metal's d and 0.7 for a metal's p."}, "notes": ["Our DFT code projects the states on free atoms' orbitals, made orthogonal by Löwdin's method, and our own script averages over energy, so counts and shares are approximate.", "A shell's centre is the mean energy of the middle 80% of its filled states, over all its element's atoms, and its marks are the means around their 10% and 90% points. Its count includes its share of the bonds, so a formally empty shell has one too.", "Energies are from the Fermi level, and states are counted down to −12 eV, or −17 for Ba 5p, La 5d and Se 4p. A shell may have gaps between its marks, so its centre is a mean and needn't be a level. Weight in a distant band can pull a mark far out, and the centre too.", "Densities of states are of both spins, and are converged to about 5%, except beside narrow peaks and in dips. Those at the Fermi level are averaged over about 0.1 eV, so beside a steep edge they take in its tail.", "The rest of the states lies in shells that aren't named, such as most elements' outer s, or in no orbital, as between the atoms. Most metals' empty p shells aren't projected on, so their neighbours' counts and shares take in part of that weight.", "The empty d shell of Ba is projected on for the shares, and not for the counts.", "The d shells of Ba and La are wide enough to take in part of the neighbours' states, so their weight in the filled states and at the Fermi level can be too high.", "The f shell of La is empty in the free atom, so its count is mixed in from other states, and its weight in the filled states and at the Fermi level depends much on the projection.", "These states are calculated without spin–orbit coupling, which would split Ba 5p and Se 4p.", "The remaining notes are on the crystal's structure and ground state.", "Without a U, r²SCAN+rVV10 can turn an insulating sulfide or selenide with moments into a metal, as r²SCAN did GaV₄S₈ in our tests, though most such metals had no gap in HSE06 either.", "r²SCAN+rVV10 can give a metal moments that are too large, or that the real one lacks, and can choose the wrong order."], "caution": "The crystal's structure or ground state is in some doubt; see the notes after the results.", "structure": {"cell": {"a": 4.957, "c": 9.583}, "sites": [["Ba", "1a", 0, 0, 0], ["La", "1b", 0, 0, 0.5], ["Mn", "2h", 0.5, 0.5, 0.2562], ["Se", "1c", 0.5, 0.5, 0], ["Se", "4i", 0, 0.5, 0.3045]], "relaxed_in": "r²SCAN+rVV10", "starting_structure": "a calculated one from the Open Quantum Materials Database"}, "values": {"filled_shells": {"Ba 5p": {"electrons_per_atom": 6.0, "centre_eV": -13.5, "lower_mark_eV": -13.8, "upper_mark_eV": -12.8}, "La 5d": {"electrons_per_atom": 1.8, "centre_eV": null, "lower_mark_eV": null, "upper_mark_eV": -0.9}, "La 4f": {"electrons_per_atom": 0.2, "centre_eV": -1.27, "lower_mark_eV": -3.2, "upper_mark_eV": -0.4}, "Mn 3d": {"electrons_per_atom": 5.3, "centre_eV": -3.11, "lower_mark_eV": -4.3, "upper_mark_eV": -1.1}, "Se 4p": {"electrons_per_atom": 4.9, "centre_eV": -2.51, "lower_mark_eV": -4.5, "upper_mark_eV": -0.7}}, "states_at_the_fermi_level_per_eV_per_atom": 0.12, "mean_states_per_eV_per_atom_in_ranges_from_the_fermi_level": {"−1.5 to 0 eV": 0.74, "−0.3 to 0 eV": 0.17, "0 to 0.3 eV": 0.088, "0 to 1.5 eV": 0.073}, "shares_at_the_fermi_level_percent": {"Se 4p": 65, "Mn 3d": 22, "La 4f": 3, "La 5d": 1, "Ba 5d": 1, "the rest": 7}, "states_at_the_fermi_level_per_eV_per_atom_of_its_element": {"Ba 5d": 0.008, "La 5d": 0.015, "La 4f": 0.035, "Mn 3d": 0.12, "Se 4p": 0.14}}, "ground_state": {"method": "r²SCAN+rVV10", "program": "our DFT code", "energy_above_hull_meV_per_atom": 66, "magnetic_order": "antiferromagnetic"}, "notes_on_the_results": {"notes": ["Part of La 5d lies far down, among the s bands, which pull its lower mark down to −12.3 eV, and can pull its centre too, which comes out at −3.62 eV, so neither is given as a value.", "Within 1.5 eV of the Fermi level the density of states, per eV and atom and averaged over about 0.1 eV, is highest (1.34) at −0.80 eV. It stays above half of that from −2.18 to −0.53 eV, which reaches beyond those 1.5 eV. Within 1.5 eV of the Fermi level it is lowest (0.048) at +1.05 eV.", "The remaining notes are on the crystal's structure and ground state.", "The Mn ions lie on a symmetry axis and, by a rough count from the net moment, may have their d level partly filled, and no run started from a Jahn–Teller distortion that alternates from ion to ion. So r²SCAN+rVV10 could have missed a gap that needs such a distortion, or an order of the orbitals or charges."]}, "run_times": {"this_property": ["Our DFT code, r²SCAN+rVV10 single point with density of states, 2 runs (9 atoms, 196 k-points, 1,183-point k-mesh for the density of states, spin-polarised): 63 to 79 s each on 16 vCPUs (AMD EPYC).", "Of these, the runs added for the analysis of the shells (methods run: r²SCAN+rVV10) used 21 vCPU-minutes.", "Of these, the runs added for the analysis of the Fermi level (methods run: r²SCAN+rVV10) used 17 vCPU-minutes.", "A calculation may also rest on runs that weren't added for it."]}}